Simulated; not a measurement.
{"material": "amorphous Ge₃₆As₂₅Te₃₉", "family": "selector and phase-change alloys", "design": {"base": "Ge", "second": "Te", "second_percent": 39, "third": "As", "third_percent": 25, "fourth": null, "fourth_percent": 0}, "nominal_atomic_percent": {"As": 25.0, "Ge": 36.0, "Te": 39.0}, "method": "One cell of this glass, which learned potentials quenched from the melt and DFT then relaxed. One cell's values scatter about the glass's. The melts were cooled under a load, which was chosen to bring six trial glasses near their measured densities. So fast a quench leaves more disorder than a real glass has, and the composition may really crystallise or unmix. The cells were relaxed in r²SCAN+rVV10 at one k-point, without spin, first by VASP and then more tightly by our DFT code, which moved this cell's atoms by up to 0.03 Å. The density, the neighbours, the spectrum and HSE06's levels are our DFT code's, of the cells as it left them. The moduli, the formation energy and any dielectric constant are VASP's, of the cells as VASP had left them. A cell counts as relaxed if no force is over 0.15 eV/Å. A learned potential proposes how the ions follow a strain or a field, and directions in which it slides are pinned. That can leave one cell's modulus a fifth too high. The moduli are Voigt's averages, an upper bound. Neighbours are counted within 0.4 Å of the sum of their covalent radii but not across four-membered rings, and their means are over the atoms. The mean bond length averages each kind of bond's median. The formation energy is from the elements' crystals and molecules, whose runs had their own cutoff and k-meshes, with no correction. The electrons' responses are plain r²SCAN's. The spectrum is our DFT code's, of independent electrons on a 2×2×2 mesh, with the empty bands raised by HSE06's shift. Tauc's line is fitted where α is 100,000 to 400,000 per cm. The index is at 1550 nm, from that spectrum alone. The index leaves out the defects' absorption, below the Tauc gap or under 0.25 eV in r²SCAN. A nearly gapless cell's index can be a fifth from the others'. In plain r²SCAN this cell's gap is 0.35 eV at Γ, but it has none on the spectrum's mesh, so a gap at Γ overstates its band gap.", "check_against_measurements": {"summary": "Against measurements on chalcogenide films and glasses, this method's mean error, and its root-mean-square error in a change, were: density 3% low and 4% (32 cases, and 1 with no value); Young's modulus 14% low and 20% (32 cases); index 7% high and 11% (18 cases); dielectric constant κ 4% high and 24% (8 cases, and 2 with no value); Tauc gap 22% low and 29% (27 cases). Over amorphous materials of all sorts, they were 1% high and 2% for 50 bond lengths, and 1% high and 13% for 53 coordination numbers. Between like materials the Tauc gap did no better than predicting no change. There were too few cases to judge dielectric constant κ. No formation energy or thermal conductivity was compared. The check didn't have our DFT code's relaxation, spectra and levels, so the errors with those are untested.", "properties": {"density": {"bar": "met", "least_change_taken_as_resolved": "10%"}, "Young's modulus": {"bar": "missed, with an error in a change of 20%, against a bar of 13% and 44% for predicting no change", "least_change_taken_as_resolved": "22%"}, "refractive index": {"bar": "missed, with an error in a change of 11%, against a bar of 3.5% and 22% for predicting no change", "least_change_taken_as_resolved": "13%"}, "mean bond length": {"bar": "missed, with an error in a change of 2.7% among films, against a bar of 2% and 22% for predicting no change", "least_change_taken_as_resolved": "4%"}, "mean coordination number": {"bar": "missed, with an error in a change of 13% (15% among films), against a bar of 10% and 69% for predicting no change", "least_change_taken_as_resolved": "17%"}}, "failed": {"Tauc gap, between like materials": "an error in a change of 29%, against a bar of 9% and 24% for predicting no change"}}, "atoms_in_the_cell": {"As": 24, "Ge": 35, "Te": 38}, "density_g_per_cm3": 5.286, "youngs_modulus_gpa": null, "mean_coordination": 3.01, "mean_bond_length_angstrom": 2.611, "formation_energy_ev_per_atom": 0.074, "refractive_index": 4.414, "tauc_gap_ev": 0.481, "bulk_modulus_gpa": null, "shear_modulus_gpa": null, "hse06_gap_between_levels_at_gamma_ev": 0.5, "failures": ["It gave no response to a field. As VASP had left it, its gap in r²SCAN is under 0.25 eV, which is too narrow for a finite field."], "structure_from_the_learned_potential": {"cubic_cell_side_angstrom": 14.141, "positions_angstrom": {"As": [[5.782, 0.785, 5.962], [13.403, 8.679, 5.816], [1.01, 13.706, 7.662], [12.497, 11.478, 7.185], [5.624, 1.555, 11.83], [0.751, 1.727, 4.258], [0.006, 6.749, 12.391], [13.625, 6.256, 9.972], [4.132, 2.214, 8.953], [13.788, 6.586, 4.571], [0.915, 2.031, 7.969], [8.592, 6.486, 8.415], [6.759, 7.752, 4.315], [2.008, 2.597, 10.205], [10.281, 4.856, 11.825], [10.077, 10.042, 9.785], [11.161, 1.603, 2.512], [3.026, 2.269, 6.737], [14.033, 5.063, 6.545], [10.638, 7.708, 9.198], [12.185, 4.208, 10.292], [12.383, 4.538, 13.978], [3.197, 6.08, 8.228], [13.639, 3.461, 12.147]], "Ge": [[6.551, 2.467, 13.922], [4.977, 4.465, 8.8], [5.163, 7.428, 6.359], [2.329, 4.596, 6.474], [4.97, 11.912, 10.427], [2.46, 11.465, 13.035], [1.323, 8.154, 7.282], [0.23, 13.705, 5.258], [3.389, 1.056, 12.981], [10.165, 10.949, 7.532], [13.962, 8.877, 1.503], [8.438, 4.735, 10.154], [8.478, 2.926, 6.935], [1.676, 5.069, 9.92], [13.174, 2.93, 5.58], [10.289, 7.263, 11.587], [6.493, 11.471, 6.935], [6.496, 12.37, 0.109], [11.298, 8.544, 13.48], [8.375, 4.164, 0.367], [6.239, 1.78, 3.128], [8.329, 0.678, 5.513], [5.841, 5.889, 2.987], [6.218, 11.575, 4.421], [13.89, 10.006, 3.767], [11.861, 11.214, 3.293], [9.695, 10.143, 3.645], [3.847, 8.34, 10.182], [12.891, 1.133, 12.383], [8.15, 6.756, 0.313], [8.429, 8.892, 1.887], [12.843, 13.607, 8.386], [13.588, 1.812, 2.149], [10.576, 2.92, 0.501], [1.991, 7.089, 3.904]], "Te": [[8.479, 2.252, 9.453], [11.698, 12.122, 0.852], [1.911, 9.948, 9.188], [0.14, 0.098, 0.297], [11.222, 3.743, 3.992], [4.603, 9.893, 12.376], [3.939, 13.099, 0.535], [8.493, 12.449, 3.55], [2.733, 13.304, 11.01], [2.094, 7.622, 1.376], [9.523, 10.489, 13.97], [7.97, 4.298, 3.0], [10.122, 5.031, 6.84], [4.748, 13.177, 7.733], [5.989, 5.168, 11.092], [6.092, 9.229, 8.259], [8.582, 13.052, 7.699], [11.735, 13.246, 4.956], [12.894, 13.056, 10.954], [5.536, 6.744, 0.535], [0.262, 4.167, 1.47], [12.786, 10.051, 9.663], [10.34, 1.13, 12.802], [6.328, 4.48, 6.588], [6.886, 13.381, 11.764], [1.456, 11.964, 3.762], [13.709, 9.512, 12.92], [2.609, 6.401, 12.032], [7.686, 0.519, 1.156], [4.482, 2.843, 1.325], [11.65, 1.65, 7.426], [3.109, 8.986, 5.397], [7.903, 8.079, 12.118], [11.701, 7.432, 1.695], [9.275, 9.089, 5.955], [3.417, 4.909, 4.065], [5.786, 9.602, 2.659], [4.67, 13.657, 3.932]]}}, "structure_relaxed_by_dft": {"cubic_cell_side_angstrom": 14.238, "positions_angstrom": {"As": [[6.006, 0.696, 6.236], [13.474, 8.679, 5.976], [1.142, 13.851, 7.58], [12.739, 11.578, 7.272], [5.66, 1.356, 11.892], [0.741, 1.798, 4.186], [13.931, 6.747, 12.097], [13.517, 6.068, 9.658], [4.216, 2.305, 8.848], [13.893, 6.69, 4.59], [1.084, 2.058, 7.769], [8.725, 6.649, 8.505], [6.809, 7.724, 4.566], [2.028, 2.565, 10.044], [10.214, 4.858, 11.895], [10.226, 10.164, 9.915], [11.15, 1.657, 2.546], [3.222, 2.39, 6.584], [14.21, 5.112, 6.525], [10.746, 7.796, 9.431], [12.072, 4.107, 10.346], [12.345, 4.584, 14.051], [3.193, 6.148, 8.196], [13.604, 3.504, 12.231]], "Ge": [[6.511, 2.338, 13.984], [5.026, 4.595, 8.806], [5.067, 7.52, 6.434], [2.434, 4.705, 6.367], [5.125, 11.763, 10.625], [2.331, 11.497, 13.172], [1.338, 8.211, 7.255], [0.3, 13.86, 5.199], [3.405, 0.902, 12.979], [10.409, 11.068, 7.643], [14.073, 9.266, 1.453], [8.458, 4.813, 10.167], [8.69, 3.197, 6.67], [1.56, 5.028, 9.782], [13.278, 2.969, 5.604], [10.257, 7.285, 11.766], [6.781, 11.403, 7.253], [6.426, 12.336, 0.215], [11.419, 8.534, 13.624], [8.274, 4.135, 0.282], [6.117, 1.705, 3.128], [8.553, 0.409, 5.731], [5.879, 5.973, 3.106], [6.278, 11.584, 4.726], [14.034, 9.992, 3.905], [12.031, 11.333, 3.407], [9.819, 10.367, 3.789], [3.72, 8.338, 10.251], [12.88, 1.169, 12.447], [8.269, 6.723, 0.37], [8.747, 8.897, 2.069], [13.067, 13.754, 8.418], [13.593, 1.842, 2.122], [10.545, 2.956, 0.514], [1.905, 7.417, 3.715]], "Te": [[8.421, 2.415, 9.235], [11.728, 12.2, 0.962], [1.903, 9.996, 9.164], [0.09, 0.191, 0.216], [11.282, 3.791, 4.042], [4.394, 9.789, 12.512], [3.894, 13.147, 0.552], [8.459, 12.643, 3.744], [2.844, 13.182, 11.056], [2.042, 7.824, 1.167], [9.63, 10.501, 14.162], [7.857, 4.232, 2.97], [10.351, 5.305, 6.957], [5.065, 13.214, 8.053], [6.026, 5.234, 11.128], [5.936, 9.101, 8.436], [8.906, 13.183, 8.002], [11.923, 13.449, 4.975], [13.133, 13.19, 11.011], [5.606, 6.846, 0.677], [0.111, 4.24, 1.467], [12.952, 10.199, 9.619], [10.347, 1.133, 12.903], [6.419, 4.769, 6.615], [6.943, 13.304, 11.988], [1.448, 12.017, 3.764], [13.826, 9.386, 12.797], [2.281, 6.343, 11.994], [7.605, 0.403, 1.178], [4.401, 2.735, 1.281], [11.828, 1.714, 7.516], [3.093, 9.127, 5.411], [7.889, 8.166, 12.329], [11.94, 7.588, 1.78], [9.483, 9.223, 6.088], [3.318, 5.139, 3.872], [6.079, 9.614, 2.85], [4.705, 13.716, 4.326]]}}, "structure_as_vasp_had_left_it": {"cubic_cell_side_angstrom": 14.252, "positions_angstrom": {"As": [[6.007, 0.699, 6.243], [13.48, 8.683, 5.985], [1.139, 13.865, 7.595], [12.747, 11.59, 7.278], [5.652, 1.362, 11.896], [0.741, 1.802, 4.198], [13.944, 6.755, 12.111], [13.529, 6.073, 9.667], [4.228, 2.303, 8.857], [13.901, 6.693, 4.595], [1.082, 2.063, 7.786], [8.739, 6.663, 8.515], [6.813, 7.736, 4.56], [2.04, 2.567, 10.061], [10.224, 4.859, 11.912], [10.237, 10.175, 9.934], [11.158, 1.656, 2.553], [3.222, 2.385, 6.593], [14.224, 5.119, 6.538], [10.765, 7.805, 9.449], [12.086, 4.108, 10.36], [12.359, 4.592, 14.067], [3.199, 6.151, 8.202], [13.625, 3.511, 12.247]], "Ge": [[6.517, 2.344, 13.986], [5.036, 4.599, 8.809], [5.071, 7.519, 6.435], [2.437, 4.704, 6.372], [5.142, 11.771, 10.623], [2.333, 11.498, 13.181], [1.336, 8.213, 7.259], [0.294, 13.877, 5.213], [3.402, 0.891, 13.0], [10.414, 11.078, 7.659], [14.091, 9.279, 1.455], [8.471, 4.82, 10.175], [8.719, 3.206, 6.663], [1.563, 5.032, 9.793], [13.287, 2.974, 5.618], [10.269, 7.291, 11.787], [6.78, 11.413, 7.251], [6.451, 12.338, 0.189], [11.43, 8.545, 13.647], [8.286, 4.139, 0.277], [6.12, 1.706, 3.117], [8.558, 0.404, 5.743], [5.883, 5.977, 3.102], [6.267, 11.598, 4.722], [14.043, 10.002, 3.913], [12.037, 11.347, 3.413], [9.822, 10.378, 3.795], [3.721, 8.345, 10.254], [12.906, 1.169, 12.463], [8.278, 6.73, 0.379], [8.737, 8.91, 2.072], [13.076, 13.764, 8.435], [13.605, 1.844, 2.131], [10.56, 2.957, 0.516], [1.902, 7.417, 3.715]], "Te": [[8.432, 2.42, 9.238], [11.739, 12.215, 0.964], [1.904, 10.011, 9.162], [0.099, 0.189, 0.227], [11.289, 3.796, 4.051], [4.407, 9.796, 12.517], [3.911, 13.139, 0.552], [8.456, 12.66, 3.744], [2.851, 13.185, 11.06], [2.047, 7.827, 1.164], [9.634, 10.515, 14.173], [7.867, 4.238, 2.973], [10.375, 5.322, 6.97], [5.051, 13.222, 8.05], [6.035, 5.248, 11.135], [5.939, 9.109, 8.441], [8.907, 13.193, 8.022], [11.926, 13.468, 4.987], [13.157, 13.194, 11.031], [5.608, 6.847, 0.668], [0.114, 4.245, 1.474], [12.972, 10.209, 9.629], [10.369, 1.13, 12.915], [6.434, 4.778, 6.617], [6.958, 13.333, 11.977], [1.451, 12.029, 3.787], [13.837, 9.398, 12.809], [2.285, 6.354, 12.006], [7.617, 0.403, 1.166], [4.399, 2.738, 1.266], [11.835, 1.719, 7.535], [3.092, 9.13, 5.411], [7.898, 8.178, 12.346], [11.953, 7.6, 1.792], [9.482, 9.234, 6.099], [3.32, 5.135, 3.873], [6.066, 9.623, 2.84], [4.7, 13.745, 4.322]]}}, "notes_on_the_results": {"why_null": "Values of youngs_modulus_gpa, bulk_modulus_gpa and shear_modulus_gpa that aren't known to be sound are left out."}, "run_times": ["melt and quench on a learned NEP in LAMMPS, and an anneal on PET-MAD-S 1.6, 6 runs (97 to 103 atoms): 1,156 to 1,306 s each on 4 vCPUs (AMD EPYC).", "r²SCAN+rVV10 relaxation in our DFT code, 6 runs (97 to 103 atoms): 58 to 209 s each on 8 vCPUs (AMD EPYC).", "r²SCAN optical spectrum and HSE06 levels in our DFT code, 6 runs (97 to 103 atoms): 124 to 206 s each on 16 vCPUs (AMD EPYC, Intel Xeon)."]}